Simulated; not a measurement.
{"formula": "MoNiAs", "space_group": "Pnma", "property": "orbital make-up of the electronic states", "method": {"name": "r²SCAN, with Löwdin's projections of the states", "program": "our DFT code", "known_error": "In our tests on 61 crystals, our DFT code and VASP agreed within 0.05 eV on a centre and 1 point on a share nine times in ten, but another choice of orbitals often changes a share by 10 to 60% of itself, and typically moves a centre by 0.1 eV, or by 0.3 for an early metal's d and 0.7 for a metal's p."}, "notes": ["Our DFT code projects the states on free atoms' orbitals, made orthogonal by Löwdin's method, and our own script averages over energy, so counts and shares are approximate.", "A shell's centre is the mean energy of the middle 80% of its filled states, over all its element's atoms, and its marks are the means around their 10% and 90% points. Its count includes its share of the bonds, so a formally empty shell has one too.", "Energies are from the Fermi level, and states are counted down to −12 eV, or −17 for Mo 4d, As 4s and As 4p. A shell may have gaps between its marks, so its centre is a mean and needn't be a level. Weight in a distant band can pull a mark far out, and the centre too.", "Densities of states are of both spins, and are converged to about 5%, except beside narrow peaks and in dips. Those at the Fermi level are averaged over about 0.1 eV, so beside a steep edge they take in its tail.", "The rest of the states lies in shells that aren't named, such as most elements' outer s, or in no orbital, as between the atoms. Most metals' empty p shells aren't projected on, so their neighbours' counts and shares take in part of that weight.", "The remaining notes are on the crystal's structure and ground state.", "r²SCAN can give a metal moments that are too large, or that the real one lacks, and can choose the wrong order."], "values": {"filled_shells": {"Mo 4d": {"electrons_per_atom": 5.5, "centre_eV": -2.86, "lower_mark_eV": -6.9, "upper_mark_eV": -0.5}, "Ni 3d": {"electrons_per_atom": 8.9, "centre_eV": -2.61, "lower_mark_eV": -4.6, "upper_mark_eV": -1.1}, "As 4s": {"electrons_per_atom": 1.5, "centre_eV": -13.23, "lower_mark_eV": -14.0, "upper_mark_eV": -10.0}, "As 4p": {"electrons_per_atom": 3.6, "centre_eV": -5.7, "lower_mark_eV": -7.5, "upper_mark_eV": -3.0}}, "states_at_the_fermi_level_per_eV_per_atom": 0.5, "mean_states_per_eV_per_atom_in_ranges_from_the_fermi_level": {"−1.5 to 0 eV": 0.74, "−0.3 to 0 eV": 0.5, "0 to 0.3 eV": 0.64, "0 to 1.5 eV": 0.68}, "shares_at_the_fermi_level_percent": {"Mo 4d": 65, "Ni 3d": 24, "As 4p": 6, "As 4s": 1, "the rest": 3}, "states_at_the_fermi_level_per_eV_per_atom_of_its_element": {"Mo 4d": 0.98, "Ni 3d": 0.37, "As 4s": 0.018, "As 4p": 0.095}}, "structure": {"cell": {"a": 5.96, "b": 3.821, "c": 7.093}, "sites": [["Mo", "4c", 0.02, 0.25, 0.1727], ["Ni", "4c", 0.151, 0.25, 0.5677], ["As", "4c", 0.2684, 0.25, 0.8804]], "relaxed_in": "r²SCAN", "starting_structure": "a calculated one from the Alexandria database"}, "ground_state": {"method": "r²SCAN", "program": "our DFT code", "energy_above_hull_meV_per_atom": 81, "magnetic_order": "ferromagnetic"}, "notes_on_the_results": {"notes": ["Within 1.5 eV of the Fermi level the density of states, per eV and atom and averaged over about 0.1 eV, is highest (1.02) at −0.95 eV. Within 1.5 eV of the Fermi level it is lowest (0.49) at −0.05 eV.", "The remaining notes are on the crystal's structure and ground state.", "Another structure of this formula, one built by analogy with a form of CrNiAs, in space group P-62m, lies 34 meV per atom below the crystal."]}, "run_times": {"this_property": ["Our DFT code, r²SCAN single point with density of states (12 atoms, 270 k-points, 1,870-point k-mesh for the density of states, spin-polarised): 89 s on 16 vCPUs (Intel Xeon)."]}}